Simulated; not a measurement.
{"formula": "GeSe", "space_group": "Pnma", "property": "Seebeck coefficient against doping and temperature", "of": {"carriers": "electrons"}, "method": {"name": "Boltzmann equation at a constant relaxation time, on r²SCAN's bands with spin–orbit coupling and without rVV10", "program": "The DFT code and BoltzTraP2 26.3.1", "known_error": "In our only tests with gaps over 1 eV in r²SCAN, on three oxides and TiCoSb, whose gaps reach 2.2 eV, it fell short of all 14 measured coefficients, typically by a third. Our checks add no k-points between the lines that a note describes, so a value can occasionally be off by several times what they show, above all where many bands cross near an edge, as in a supercell."}, "notes": ["Each mass is that of one parabolic band with as many electrons and the same conductivity or Seebeck coefficient. Those are of the electrons alone, and count the undoped crystal's own among them.", "The values without an axis are for grains of all orientations side by side.", "While one sign of carrier conducts, the coefficient depends on how the relaxation time changes with energy, and not on its length. The second set of values has scattering in proportion to the density of states, which in doped crystals missed measurements by more, nearly always falling short, and sometimes had the wrong sign.", "The highest power factor is sought among the dopings of 10¹⁷ to 10²¹ per cm³ that give the coefficient the carriers' own sign, and leave the Fermi level within 0.5 eV of the gap.", "Doping only moves the Fermi level in the static crystal's bands, which is crude at 10²¹ per cm³. Phonon drag and polarons are left out, and whether the crystal can be so doped or so heated isn't calculated.", "The remaining notes are on the crystal's structure and ground state.", "A real form can lie above another if it is made at high pressure or temperature. DFT can also misrank two forms, as r²SCAN puts rutile above anatase, and hcp Co above bcc."], "caution": "Some of these results are doubtful; see the notes after them.", "values": {"net_doping_per_cm3": [1e+18, 1e+19, 1e+20, 1e+21], "seebeck_coefficient_microvolt_per_K": {"300 K": [-441, -251, -128, -46], "600 K": [-592, -397, -225, -88], "900 K": [-639, -474, -285, -122]}, "seebeck_coefficient_with_scattering_by_density_of_states_microvolt_per_K": {"300 K": [-383, -190, -22, -26], "600 K": [-477, -281, -105, -44], "900 K": [-536, -355, -171, -63]}, "seebeck_coefficient_by_axis_microvolt_per_K": {"a": {"300 K": [null, null, -109, -45], "600 K": [-569, -374, -204, -83], "900 K": [-631, -454, -267, -114]}, "b": {"300 K": [-468, -282, -178, -49], "600 K": [-644, -449, -266, -98], "900 K": [-639, -512, -318, -140]}, "c": {"300 K": [-526, -340, -211, -47], "600 K": [-676, -477, -280, -92], "900 K": [-665, -518, -320, -130]}}, "conductivity_over_relaxation_time_1e18_per_ohm_m_s": {"300 K": [null, 1.1, 9.9, 74], "600 K": [0.094, 0.93, 8.8, 70], "900 K": [0.087, 0.81, 7.9, 66]}, "conductivity_over_relaxation_time_by_axis_1e18_per_ohm_m_s": {"a": {"300 K": [null, null, 23, 130], "600 K": [0.21, 2.1, 19, 130], "900 K": [0.18, 1.7, 16, 120]}, "b": {"300 K": [0.023, 0.23, 2.8, 34], "600 K": [0.029, 0.29, 3.1, 32], "900 K": [0.034, 0.31, 3.2, 31]}, "c": {"300 K": [0.021, 0.22, 3.8, 55], "600 K": [0.04, 0.41, 4.7, 52], "900 K": [0.05, 0.47, 4.8, 48]}}, "undoped_seebeck_coefficient_microvolt_per_K": {"600 K": -538, "900 K": -360}, "undoped_seebeck_coefficient_with_scattering_by_density_of_states_microvolt_per_K": {"600 K": -740, "900 K": -467}, "undoped_seebeck_coefficient_by_axis_microvolt_per_K": {"a": {"600 K": -720, "900 K": -503}, "b": {"600 K": -110, "900 K": -54}, "c": {"600 K": -189, "900 K": -207}}, "undoped_conductivity_over_relaxation_time_1e18_per_ohm_m_s": {"600 K": 0.00045, "900 K": 0.026}, "undoped_conductivity_over_relaxation_time_by_axis_1e18_per_ohm_m_s": {"a": {"600 K": 0.00091, "900 K": 0.047}, "b": {"600 K": 0.00019, "900 K": 0.013}, "c": {"600 K": 0.00025, "900 K": 0.017}}, "undoped_carriers_of_each_sign_per_cm3": {"600 K": 3600000000000000.0, "900 K": 2.3e+17}, "fermi_level_above_the_conduction_band_bottom_eV": {"300 K": [-0.07, 0.0, 0.1, 0.27], "600 K": [-0.2, -0.08, 0.06, 0.26], "900 K": [-0.37, -0.2, -0.01, 0.24]}, "conductivity_mass_in_electron_masses": {"300 K": [null, 0.26, 0.28, 0.38], "600 K": [0.3, 0.3, 0.32, 0.4], "900 K": [0.35, 0.35, 0.36, 0.43]}, "seebeck_mass_in_electron_masses": {"300 K": [0.67, 0.68, 1.1, 1.5], "600 K": [1.1, 1.1, 1.3, 1.5], "900 K": [1.3, 1.3, 1.4, 1.5]}, "highest_power_factor_over_relaxation_time_1e10_W_per_m_K2_s": {"300 K": null, "600 K": 63, "900 K": 100}, "doping_at_that_power_factor_per_cm3": {"300 K": null, "600 K": 4e+20, "900 K": 7e+20}, "seebeck_coefficient_at_that_power_factor_microvolt_per_K": {"300 K": null, "600 K": -134, "900 K": -149}, "with_a_coefficient_of_at_least_100_microvolt_per_K": {"highest_power_factor_over_relaxation_time_1e10_W_per_m_K2_s": {"300 K": null}, "doping_at_that_power_factor_per_cm3": {"300 K": null}, "seebeck_coefficient_at_that_power_factor_microvolt_per_K": {"300 K": null}}, "gap_of_these_bands_eV": 1.03}, "structure": {"cell": {"a": 10.957, "b": 3.798, "c": 4.547}, "sites": [["Ge", "4c", 0.1242, 0.25, 0.1164], ["Se", "4c", 0.3518, 0.25, 0.9896]], "relaxed_in": "r²SCAN+rVV10", "starting_structure": "a measured one from the Crystallography Open Database"}, "ground_state": {"method": "r²SCAN+rVV10", "program": "dft", "energy_above_hull_meV_per_atom": 29, "magnetic_order": "none"}, "notes_on_the_results": {"notes": ["The undoped crystal's own electrons and holes change the coefficient by 10 μV/K or more up to 10¹⁸ per cm³ at 900 K, and the second set's often at heavier doping and lower temperature too. Those values hang on the gap, and on giving electrons and holes the same relaxation time. r²SCAN usually makes a gap too narrow. HSE06 gives these bands a gap of 1.34 eV.", "The bands have a gap of 1.03 eV, against a gap of 1.05 eV without spin–orbit coupling.", "Within 0.3 eV of their bottom, the conduction bands have minima at Γ (one valley), at a point near k = (0.17, 0.33, 0) (4 valleys, 0.12 eV higher), at a point near k = (0, 0.41, 0.19) (4 valleys, 0.12 eV higher) and at a point near k = (0, 0.5, 0.11) (2 valleys, 0.17 eV higher). Here k is in the reciprocal axes of the conventional cell. Valleys with a barrier of under 15 meV between them count as one. Where two bands cross, the interpolation can make the crossing look like a valley.", "The sums count the calculated bands' states within 1.2 eV of the band edges, with BoltzTraP2's limit on the Fermi function's argument (fd._FD_XMAX) set to 60. For the second set, our script finds the mean squared velocity at each energy in bins of 0.005 meV, on up to eight randomly shifted k-meshes.", "BoltzTraP2 interpolated the bands from 2,109 k-points that symmetry leaves distinct, and misses further points near the edges by about 1 meV. The crystal's lattice planes lie up to 11.0 Å apart, so each k-point near a band edge was put on a line of 12 across the zone, at right angles to those planes. As a check, the sums were repeated with lines of half as many, and with a Fourier series that is smoother from one line to the next, each time with other random shifts. That changes the given tables of Seebeck coefficients and conductivities by 5% or less, with a coefficient's size taken as at least 86 μV/K and at most 500. Any that it changes by over 5%, or doesn't give, is null, as is an axis's coefficient wherever its conductivity is. So is any mass or power factor that rests on one, or itself changes by over 10%, or whose best doping isn't settled.", "The undoped values hang on the gap, and the coefficient above all on the assumption that electrons and holes have the same relaxation time. At 600 K they hold only for a perfect crystal, since a real one's defects can outnumber so few carriers. At 300 K so few carriers cross the gap that they aren't given.", "The remaining notes are on the crystal's structure and ground state.", "The crystal lies 29 meV per atom above another structure of this formula, one from Alexandria in space group R-3m.", "At its size, the gap in r²SCAN+rVV10 is typically 20 to 40% too narrow, by our tests, and can be under half the real one."]}, "run_times": {"this_property": ["r²SCAN single point, 2 runs (8 atoms): 7 s (60 k-points) and 16 s (210 k-points) on 4 vCPUs (Intel Xeon).", "r²SCAN single point with band energies, 2 runs (8 atoms, 60 k-points): 18 s (bands at 11 k-points) and 35 s (bands at 84 k-points) on 4 vCPUs (Intel Xeon).", "r²SCAN+SOC single point with band energies, 4 runs (8 atoms, 60 k-points): from 31 s (bands at 48 k-points) to 2.8 min (bands at 260 k-points) on 16 vCPUs, summing to 7.2 min.", "r²SCAN+SOC single point with band energies, 6 runs (8 atoms, 60 k-points): from 8.2 min (bands at 246 k-points) to 18 min (bands at 247 k-points) on 4 vCPUs (Intel Xeon), summing to 86 min.", "BoltzTraP2, band interpolation and Boltzmann transport, 3 runs (8 atoms, 9 bands): from 50 s to 1.7 min (both of those: 2,109 irreducible k-points) on 4 vCPUs (AMD EPYC), summing to 4.1 min.", "BoltzTraP2, band interpolation and search for valleys (8 atoms, 9 bands, 638 irreducible k-points): 18 s on 4 vCPUs (Intel Xeon).", "Together these used 8.0 vCPU-hours."]}}